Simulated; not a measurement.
{"material": "amorphous SiO₂/largely crystalline HfO₂ with an oxide layer of 75% Li and 25% Eu", "family": "dipole layers between amorphous silica and largely crystalline hafnia", "design": {"dopant": "Li", "codopant": "Eu", "share": 25}, "added_cations_1e14_per_cm2": {"Eu": 1.81, "Li": 5.44}, "method": "Learned potentials made this structure. NEP89 quenched the two films, and PET-MAD relaxed them, and then, with every mass set to 25 u, melted the middle of the stack at 5000 K, held it at 3200 K for 4.5 ps, cooled it to 1400 K in 9 ps and then to 100 K, and relaxed it. r²SCAN in VASP at 420 eV (PAW, Γ point, dipole correction) then relaxed it for up to 12 steps, towards 0.12 eV/Å. Atoms tagged 0 stayed where the potentials put them, and those tagged 2 moved as one body. A threshold shift is the vacuum step of a blank, which is the same stack with a layer of HfO₂, less this stack's. The learned potential is poor for open 4f shells, so it melted Y in place of Eu, and only the DFT relaxation tells the two apart. There Eu is trivalent, with its 4f electrons held in the core, so their levels are left out of the gap. Our DFT code has no PAW file of Eu, Gd or Yb with 4f in the core, so VASP calculated these cells. The undoped ones are our DFT code's.", "check_against_measurements": "This method missed its check: for six elements, differences between mean shifts were 0.32 V off, where 0.25 was allowed and predicting no change gives 0.44. That supports a large change's direction, and not its size. The other quantities are unchecked. No measured shift was compared for Eu. No measured shift was compared for Li.", "limits": "There is no silicon channel, gate metal or fixed charge, and the layer was put at the interface by hand. The potentials have no explicit long-range electrostatics. PET-MAD's energies favour large dipoles more than r²SCAN's do, so it probably exaggerates differences between layers. The slab's free faces can set its gap. The melt's height is fixed by an assumed volume for each oxide, which the added thickness mostly repeats.", "note": "This is one small glass. Its step scatters from glass to glass by 0.6 to 1.2 V, depending on the layer, so only the mean of many is a prediction. A state's shares are of its weight inside VASP's PAW spheres, and another division would give other shares.", "zero_of_the_shifts": "The blank only adds HfO₂ to HfO₂, which should shift nothing, yet its vacuum step lies 0.26 ± 0.05 V from that of the stack with no layer, for an unknown cause. So the zero of these shifts is unsure by about that much, and those from the blank were mostly more negative than the measured ones.", "threshold_shift_of_all_cells_V": {"mean": -0.708, "standard_error": 0.075, "cells": 128, "mean_from_the_stack_with_no_layer": -0.443}, "r2SCAN": {"vacuum_step_hafnia_less_silica_eV": -0.416, "slab_gap_eV": 4.368, "highest_filled_state_shares": {"Si": 0.0, "O": 0.93, "Hf": 0.07, "Eu": 0.0, "Li": 0.0}, "lowest_empty_state_shares": {"Si": 0.0, "O": 0.14, "Hf": 0.86, "Eu": 0.0, "Li": 0.0}, "threshold_shift_V": -1.675, "largest_force_left_eV_per_angstrom": 0.097, "dopants": {"Eu": {"effective_coordination_number": 5.89, "oxygen_bond_angstrom": 2.333, "share_of_its_oxygens_on_Si": 0.62, "share_of_its_oxygens_on_Hf": 0.38}, "Li": {"effective_coordination_number": 2.79, "oxygen_bond_angstrom": 2.0, "share_of_its_oxygens_on_Si": 0.93, "share_of_its_oxygens_on_Hf": 0.27}}, "Si_O_Si_bridges": 40, "oxygens_on_one_Si": 16, "O_O_bonds": 0}, "structure_from_the_learned_potentials": {"cell_angstrom": [10.5, 10.5, 28.0], "elements": "Si O Si Si Si O O O O Si O O Si O O O O O Si O O Si O O Si Si O Si O Si O O O O Si O O Si O Si O O O Si Si O Si Si Si O Si O O O Si O O O O O O O O Si O O O O O Si O O O Hf Hf Hf Hf Hf Hf O Hf O Hf O O O O O Hf Hf O O O O Hf O O O Hf O O O O O Hf O O O O Hf Hf Hf Hf O O O O O O O O Hf O Hf O O O Hf O O O O Hf O O O O Hf O Hf O O Hf O Eu O Eu Li O Li O O Li O Li Li Li O", "tags": "11110110001110111110001100100110001001000111100100111100011001000011011112122121111121212221122221111212121121221211221111211221112211222222122211111111111111", "positions_angstrom": [[9.96, 8.471, 11.988], [0.718, 9.571, 12.274], [7.752, 8.82, 13.916], [2.617, 7.88, 9.52], [8.864, 7.868, 6.476], [10.224, 1.891, 11.886], [6.732, 2.312, 14.395], [5.533, 2.681, 6.814], [7.373, 4.471, 6.174], [2.384, 2.802, 9.029], [2.189, 1.369, 12.156], [9.204, 3.716, 10.339], [4.802, 4.878, 11.971], [10.433, 10.126, 8.704], [3.515, 9.29, 9.44], [8.634, 1.142, 9.913], [9.391, 8.217, 10.451], [3.24, 1.594, 9.699], [8.116, 7.59, 9.613], [9.747, 3.645, 5.525], [7.304, 3.575, 8.618], [9.928, 2.061, 5.905], [4.43, 6.304, 12.657], [10.427, 7.129, 12.706], [4.35, 5.27, 8.934], [6.373, 3.944, 7.324], [2.122, 7.502, 10.943], [0.784, 9.171, 7.692], [3.167, 4.187, 8.814], [2.534, 1.54, 15.399], [1.882, 3.007, 15.576], [6.188, 0.344, 5.795], [8.029, 0.079, 7.64], [1.421, 7.861, 8.378], [1.172, 2.635, 11.783], [2.064, 2.247, 7.566], [4.922, 0.519, 8.148], [7.366, 3.417, 13.292], [10.311, 8.581, 6.555], [8.949, 4.845, 6.306], [3.718, 6.763, 9.013], [3.206, 9.538, 13.139], [8.714, 9.303, 12.692], [8.511, 4.556, 9.168], [4.224, 0.314, 9.619], [1.906, 10.106, 7.009], [2.13, 1.106, 6.433], [8.93, 2.288, 11.042], [5.07, 1.144, 6.647], [5.334, 5.141, 7.665], [7.27, 0.885, 15.07], [8.696, 8.493, 15.228], [5.198, 0.339, 10.856], [8.065, 5.965, 9.805], [7.746, 10.481, 6.034], [3.649, 1.097, 5.849], [9.071, 6.394, 5.801], [5.114, 5.027, 10.36], [6.206, 4.446, 12.727], [9.815, 1.931, 7.534], [0.899, 1.515, 5.434], [8.836, 0.676, 15.043], [9.45, 4.824, 7.863], [9.256, 0.728, 8.473], [8.181, 7.773, 7.961], [7.981, 8.925, 5.595], [3.742, 3.74, 12.341], [7.683, 2.402, 12.042], [8.751, 1.072, 5.317], [1.918, 10.463, 12.957], [6.742, 8.241, 10.146], [1.298, 3.055, 10.198], [3.208, 0.812, 16.674], [6.913, 9.092, 22.253], [4.697, 7.54, 17.451], [8.663, 6.508, 21.154], [5.16, 1.256, 21.152], [3.116, 4.771, 18.589], [5.161, 6.506, 21.156], [6.492, 0.988, 16.518], [7.112, 5.014, 18.4], [3.869, 1.913, 14.524], [2.761, 4.18, 14.216], [3.225, 6.083, 17.093], [1.66, 10.387, 22.623], [6.629, 3.795, 16.99], [10.416, 5.099, 20.675], [4.968, 7.698, 15.538], [10.412, 9.095, 22.254], [1.661, 6.506, 21.159], [10.408, 10.349, 20.67], [2.884, 8.602, 17.606], [9.025, 3.775, 18.416], [3.409, 10.344, 20.668], [10.412, 3.843, 22.256], [6.912, 2.369, 20.864], [1.659, 2.693, 22.68], [5.208, 6.004, 18.886], [10.407, 9.998, 15.642], [0.252, 1.031, 16.821], [8.677, 6.395, 18.944], [8.663, 7.944, 22.681], [1.28, 3.697, 18.446], [5.161, 10.385, 22.625], [6.857, 0.171, 18.507], [10.412, 7.625, 20.864], [10.38, 6.187, 16.815], [4.645, 4.402, 15.088], [8.659, 10.385, 22.629], [3.419, 10.453, 18.483], [8.663, 1.257, 21.154], [3.412, 9.092, 22.252], [10.457, 1.986, 18.446], [1.661, 7.946, 22.683], [5.084, 1.126, 19.042], [1.476, 0.57, 14.488], [6.913, 10.342, 20.668], [3.411, 7.619, 20.867], [5.22, 9.263, 18.335], [7.848, 9.1, 17.956], [1.284, 8.53, 14.971], [5.132, 2.786, 16.214], [10.411, 2.377, 20.861], [10.425, 5.193, 18.573], [0.034, 8.711, 17.183], [6.912, 7.619, 20.865], [8.658, 5.135, 22.626], [1.587, 7.308, 16.504], [8.628, 1.164, 19.007], [1.702, 1.048, 19.08], [5.162, 2.693, 22.678], [3.408, 5.092, 20.672], [8.765, 7.635, 17.166], [1.621, 6.273, 19.063], [6.909, 5.093, 20.67], [3.41, 2.37, 20.865], [5.159, 5.134, 22.628], [3.41, 3.841, 22.256], [8.663, 2.694, 22.682], [1.659, 1.258, 21.15], [8.387, 4.427, 13.938], [5.162, 7.944, 22.679], [6.912, 3.841, 22.254], [1.661, 5.136, 22.635], [2.192, 7.472, 13.082], [2.054, 5.96, 14.714], [6.151, 5.996, 14.735], [4.209, 1.726, 12.3], [4.058, 3.32, 17.733], [4.75, 9.262, 14.398], [1.19, 3.846, 12.835], [6.676, 10.055, 14.258], [10.018, 5.251, 13.309], [7.052, 6.438, 16.869], [6.897, 10.15, 10.772], [5.25, 8.275, 9.006], [5.899, 7.504, 11.814], [6.89, 7.579, 13.413]]}, "structure_after_r2SCAN": {"cell_angstrom": [10.5, 10.5, 28.0], "elements": "Si O Si Si Si O O O O Si O O Si O O O O O Si O O Si O O Si Si O Si O Si O O O O Si O O Si O Si O O O Si Si O Si Si Si O Si O O O Si O O O O O O O O Si O O O O O Si O O O Hf Hf Hf Hf Hf Hf O Hf O Hf O O O O O Hf Hf O O O O Hf O O O Hf O O O O O Hf O O O O Hf Hf Hf Hf O O O O O O O O Hf O Hf O O O Hf O O O O Hf O O O O Hf O Hf O O Hf O Eu O Eu Li O Li O O Li O Li Li Li O", "tags": "11110110001110111110001100100110001001000111100100111100011001000011011112122121111121212221122221111212121121221211221111211221112211222222122211111111111111", "positions_angstrom": [[9.801, 8.353, 11.937], [0.531, 9.449, 12.197], [7.5, 8.608, 13.783], [2.608, 7.874, 9.51], [8.864, 7.868, 6.476], [10.136, 1.767, 11.814], [6.478, 2.09, 14.286], [5.533, 2.681, 6.814], [7.373, 4.471, 6.174], [2.384, 2.802, 9.029], [2.047, 1.222, 12.066], [9.144, 3.698, 10.377], [4.604, 4.673, 11.928], [10.433, 10.126, 8.704], [3.488, 9.291, 9.412], [8.565, 1.139, 9.866], [9.304, 8.179, 10.38], [3.257, 1.607, 9.699], [8.028, 7.551, 9.579], [9.747, 3.645, 5.525], [7.304, 3.575, 8.618], [9.928, 2.061, 5.905], [4.207, 6.067, 12.662], [10.241, 6.99, 12.63], [4.35, 5.27, 8.934], [6.373, 3.944, 7.324], [2.075, 7.46, 10.905], [0.784, 9.171, 7.692], [3.167, 4.187, 8.814], [2.208, 1.353, 15.306], [1.566, 2.829, 15.466], [6.188, 0.344, 5.795], [8.029, 0.079, 7.64], [1.421, 7.861, 8.378], [1.074, 2.521, 11.702], [2.064, 2.247, 7.566], [4.922, 0.519, 8.148], [7.166, 3.23, 13.27], [10.311, 8.581, 6.555], [8.949, 4.845, 6.306], [3.718, 6.763, 9.013], [3.018, 9.428, 13.104], [8.509, 9.145, 12.617], [8.509, 4.542, 9.173], [4.212, 0.308, 9.618], [1.906, 10.106, 7.009], [2.13, 1.106, 6.433], [8.842, 2.242, 11.022], [5.07, 1.144, 6.647], [5.334, 5.141, 7.665], [6.984, 0.657, 14.958], [8.403, 8.228, 15.102], [5.145, 0.295, 10.888], [7.996, 5.932, 9.787], [7.746, 10.481, 6.034], [3.649, 1.097, 5.849], [9.071, 6.394, 5.801], [5.061, 4.988, 10.372], [5.989, 4.203, 12.67], [9.815, 1.931, 7.534], [0.899, 1.515, 5.434], [8.546, 0.426, 14.971], [9.45, 4.824, 7.863], [9.256, 0.728, 8.473], [8.181, 7.773, 7.961], [7.981, 8.925, 5.595], [3.522, 3.539, 12.219], [7.598, 2.278, 12.018], [8.751, 1.072, 5.317], [1.725, 10.335, 12.876], [6.631, 8.174, 10.081], [1.226, 2.982, 10.133], [2.899, 0.588, 16.543], [6.547, 8.804, 22.051], [4.383, 7.298, 17.298], [8.297, 6.219, 20.952], [4.795, 0.968, 20.95], [2.75, 4.517, 18.414], [4.795, 6.217, 20.953], [6.154, 0.748, 16.375], [6.758, 4.785, 18.249], [3.551, 1.745, 14.426], [2.506, 3.992, 14.153], [2.913, 5.849, 16.96], [1.294, 10.098, 22.421], [6.312, 3.576, 16.83], [10.05, 4.811, 20.473], [4.636, 7.508, 15.391], [10.046, 8.806, 22.052], [1.295, 6.218, 20.957], [10.043, 10.06, 20.468], [2.569, 8.355, 17.479], [8.663, 3.514, 18.251], [3.044, 10.055, 20.466], [10.046, 3.554, 22.054], [6.547, 2.081, 20.662], [1.294, 2.404, 22.477], [4.863, 5.762, 18.734], [10.127, 9.751, 15.536], [-0.022, 0.793, 16.672], [8.337, 6.132, 18.776], [8.297, 7.655, 22.479], [0.929, 3.437, 18.268], [4.795, 10.096, 22.422], [6.504, -0.095, 18.347], [10.047, 7.336, 20.662], [10.025, 5.948, 16.655], [4.364, 4.17, 14.994], [8.294, 10.097, 22.426], [3.078, 10.19, 18.325], [8.297, 0.968, 20.952], [3.046, 8.804, 22.05], [10.109, 1.726, 18.294], [1.296, 7.658, 22.48], [4.732, 0.868, 18.857], [1.18, 0.395, 14.37], [6.548, 10.054, 20.466], [3.045, 7.33, 20.664], [4.888, 9.016, 18.17], [7.514, 8.873, 17.761], [1.036, 8.336, 14.924], [4.827, 2.54, 16.106], [10.045, 2.088, 20.659], [10.06, 4.908, 18.382], [-0.3, 8.467, 17.067], [6.547, 7.331, 20.663], [8.293, 4.846, 22.424], [1.256, 7.06, 16.435], [8.279, 0.897, 18.821], [1.35, 0.786, 18.902], [4.796, 2.404, 22.476], [3.042, 4.803, 20.47], [8.444, 7.395, 17.035], [1.241, 6.018, 18.854], [6.543, 4.805, 20.468], [3.045, 2.081, 20.663], [4.794, 4.845, 22.426], [3.044, 3.552, 22.054], [8.297, 2.405, 22.479], [1.293, 0.97, 20.948], [8.125, 4.275, 13.961], [4.796, 7.655, 22.477], [6.546, 3.552, 22.052], [1.296, 4.847, 22.433], [2.054, 7.302, 13.07], [1.732, 5.731, 14.67], [5.916, 5.772, 14.626], [4.049, 1.555, 12.295], [3.747, 3.095, 17.598], [4.514, 9.123, 14.323], [1.009, 3.737, 12.746], [6.412, 9.838, 14.115], [9.823, 5.14, 13.372], [6.693, 6.244, 16.776], [6.811, 10.011, 10.904], [5.205, 8.296, 8.875], [5.716, 7.245, 11.628], [6.664, 7.376, 13.227]]}, "run_times": ["melt and quench of 2 cells with the learned potential PET-MAD, 64 runs (158 atoms): 2,385 to 8,023 s each on 4 vCPUs (AMD EPYC, Intel Xeon).", "r²SCAN relaxation in VASP, 128 runs (158 atoms): 841 to 3,343 s each on 16 vCPUs (AMD EPYC, Intel Xeon).", "HSE06 single point in VASP, 4 runs (158 atoms): 1,158 to 1,667 s each on 16 vCPUs (AMD EPYC, Intel Xeon)."]}